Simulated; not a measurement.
{"formula": "HfTi2Ru", "space_group": "P4/mmm", "property": "optical response and colour of a metal", "method": {"name": "r²SCAN", "program": "dft", "known_error": "In our tests on 21 metals, its reflectance near 633 nm missed the measured one by 4 percentage points in the median, but by 19 to 28 in copper, TiN and AuAl₂, and in an earlier test by 38 in VN."}, "notes": ["The spectrum is that of independent particles, without local fields or spin–orbit coupling. The free electrons' damping isn't calculated, but taken as 0.1 eV. The transitions between bands are smeared by 0.1 eV, and their lifetimes, which would smooth peaks and dips, are left out.", "A reflectance is a flat surface's at normal incidence, and the colour is that of its mirror reflection in daylight. They and ε are means over polarisations. The film is free-standing and has that mean ε, and the sunlight is AM1.5G. The sphere is far smaller than the wavelength, and a value for a range is a mean over photon energy. The dip is the lowest clear local minimum from 390 to 750 nm, and its place is only rough.", "The lowest plasmon is taken as the first energy at which ε₁ rises through zero with an ε₂ under 2, or under 5 if that zero is sharp. The strongest peak of energy loss can lie far higher. Over 8 eV ε₁ often grazes zero, so the plasmon can be many eV wide, and another zero could have counted. Its energy hasn't been tested against measurement."], "values": {"unscreened_plasma_energy_of_free_electrons_eV": 4.4, "least_unscreened_plasma_energy_over_polarisations_eV": 3.67, "polarisation_of_plasmon_and_onset": "across c", "lowest_plasmon_eV": 9.7, "interband_onset_eV": null, "reflectance_percent": {"450 nm": 56, "550 nm": 53, "633 nm": 56, "650 nm": 57}, "permittivity_at_633_nm": {"ε1": 3.2, "ε2": 26}, "dip_in_reflectance": {"wavelength_nm": 400, "reflectance_percent": 53}, "interband_ε2": {"0.5 eV": 59, "0.75 eV": 39, "1 eV": 28, "1.25 eV": 28, "1.5 eV": 28, "2 eV": 25, "3 eV": 19, "5 eV": 10}, "colour_CIELAB": {"L*": 79, "a*": 1, "b*": -1, "C*": 2}, "sunlight_absorbed_by_an_opaque_piece_percent": 41, "daylight_through_a_10_nm_film_percent": 18, "width_of_hyperbolic_range_eV": 0.0, "absorption_of_a_small_sphere_in_water_um2_per_um3": {"400 to 700 nm": 11, "700 to 1350 nm": 4.5}, "mean_interband_ε2_from_800_to_2500_nm": 34}, "structure": {"cell": {"a": 3.1, "c": 7.038}, "sites": [["Hf", "1a", 0, 0, 0], ["Ti", "2h", 0.5, 0.5, 0.2874], ["Ru", "1b", 0, 0, 0.5]], "relaxed_in": "r²SCAN", "starting_structure": "a calculated one from the Alexandria database"}, "ground_state": {"method": "r²SCAN", "program": "dft", "energy_above_hull_meV_per_atom": 73, "magnetic_order": "none"}, "notes_on_the_results": {"notes": ["The free electrons' plasma energy is 4.40 eV (4.7 across c and 3.7 along c). The plasmon is given for light polarised across c, where the crystal conducts best. That polarisation's ε₁ first rises through zero at 1.04 eV, but with an ε₂ of 23 that is too damped to count as a plasmon. The lowest zero that is sharp, or has little loss, is the plasmon at 9.70 eV.", "Up to 8 eV, the mean ε₂ of the transitions between bands has a local peak of 3.9 at 7.4 eV. For light polarised across c, the ε₂ of the transitions between bands is already over 1 at 0.3 eV, the lowest energy that is looked at, so no onset is given. A clear window, in which it stays under 1 just above the plasmon, is looked for only where the plasmon lies under 5 eV.", "The absorption of a small sphere of it in water has no strong, clear peak between 0.5 and 5 eV, but rises to 47 μm² per μm³ by 5 eV. The sphere's plasmon needs ε₁ near −3.5 and a small ε₂.", "From 2.65 eV to 3.41 eV, ε₁ is negative for one polarisation and positive for another, and that is the widest of several such stretches. But to count as hyperbolic it has to be larger in size than ε₂ in both, and no such range is 0.05 eV wide. Within that stretch it comes nearest at 2.96 eV, where ε is −2.7 + 21i across c and 4.1 + 18i along c.", "The remaining notes are on the crystal's structure and ground state.", "Another structure of this formula, one from Alexandria in space group Immm, lies 67 meV per atom below the crystal."]}, "run_times": {"this_property": ["r²SCAN single point with independent-particle optics (4 atoms, 864 k-points, 432-point k-mesh for the optics, 75 bands, k·p interpolation between the k-points): 43 s on 4 vCPUs (AMD EPYC)."]}}